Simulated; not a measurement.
{"material": "amorphous SiO₂/largely crystalline HfO₂ with an oxide layer of 50% Dy and 50% La, at 3.6×10¹⁴ cations/cm²", "family": "thinner and thicker dipole layers between amorphous silica and largely crystalline hafnia", "design": {"dopant": "La", "codopant": "Dy", "share": 50, "cations": 4}, "added_cations_1e14_per_cm2": {"Dy": 1.81, "La": 1.81}, "method": "Learned potentials made this structure. NEP89 quenched the two films, and PET-MAD relaxed them, and then, with every mass set to 25 u, melted the middle of the stack at 5000 K, held it at 3200 K for 4.5 ps, cooled it to 1400 K in 9 ps and then to 100 K, and relaxed it. r²SCAN in our DFT code at 500 eV (PAW, Γ point, dipole correction) then relaxed it for up to 12 steps, towards 0.12 eV/Å. Atoms tagged 0 stayed where the potentials put them, and those tagged 2 moved as one body. The undoped stacks' and crystalline oxides' values were calculated beforehand in our DFT code, with the same PAW files. A threshold shift is the vacuum step of a blank, which is the same stack with a layer of HfO₂, less this stack's. The learned potential is poor for open 4f shells, so it melted Y in place of Dy, and only the DFT relaxation tells the two apart. There Dy is trivalent, with its 4f electrons held in the core, so their levels are left out of the gap. The blank's layer has as many cations as this one. What HSE06 adds to the blank is taken from a blank with eight. No cell was tested for whether bonds still join the silica to the hafnia.", "check_against_measurements": "At this dose the method failed its check. With La, Al and Y, mean shifts from the blank were 0.165 V off, where predicting no shift gives 0.166, though the three came out in the measured order. From the stack with no layer, which wasn't the check's zero, they were 0.05 V off. The measured values were interpolated or scaled from other doses, and the other elements and quantities are unchecked at this one. Measured with Dy alone, in other stacks: about −0.25 V from a 1 nm cap, of which an unknown share reached the interface (Van Elshocht et al., Journal of Vacuum Science and Technology B 27, 209, 2009). Measured with La alone, in other stacks: −55 mV for each 10¹⁴/cm² (Suarez-Segovia et al., IEEE Electron Device Letters), and −0.35 V from a cap of unknown dose (Sato et al., VLSI Symposium 2008).", "limits": "There is no silicon channel, gate metal or fixed charge, and the layer was put at the interface by hand. The potentials have no explicit long-range electrostatics. PET-MAD's energies favour large dipoles more than r²SCAN's do, so it probably exaggerates differences between layers. The slab's free faces can set its gap. The melt's height is fixed by an assumed volume for each oxide, which the added thickness mostly repeats.", "note": "This is one small glass. Its step scatters from glass to glass by 0.6 to 1.2 V, depending on the layer, so only the mean of many is a prediction. A state's shares are as our DFT code divides it among the atoms, and another division would give other shares.", "caution": "Some of these results are doubtful; see the notes after them.", "zero_of_the_shifts": "The blank only adds HfO₂ to HfO₂, which should shift nothing, yet its vacuum step lies 0.21 ± 0.05 V from that of the stack with no layer, for an unknown cause. So the zero of these shifts is unsure by about that much, and those from the blank were mostly more negative than the measured ones.", "threshold_shift_of_all_cells_V": {"mean": -0.312, "standard_error": 0.072, "cells": 128, "mean_from_the_stack_with_no_layer": -0.099}, "r2SCAN": {"vacuum_step_hafnia_less_silica_eV": -0.401, "slab_gap_eV": 4.366, "highest_filled_state_shares": {"Si": 0.0, "O": 0.95, "Hf": 0.05, "Dy": 0.0, "La": 0.0}, "lowest_empty_state_shares": {"Si": 0.01, "O": 0.4, "Hf": 0.57, "Dy": 0.01, "La": 0.01}, "threshold_shift_V": -0.751, "largest_force_left_eV_per_angstrom": 0.117, "dopants": {"Dy": {"effective_coordination_number": 4.3, "oxygen_bond_angstrom": 2.194, "share_of_its_oxygens_on_Si": 0.67, "share_of_its_oxygens_on_Hf": 0.22}, "La": {"effective_coordination_number": 5.68, "oxygen_bond_angstrom": 2.447, "share_of_its_oxygens_on_Si": 0.73, "share_of_its_oxygens_on_Hf": 0.53}}, "Si_O_Si_bridges": 40, "oxygens_on_one_Si": 16, "O_O_bonds": 0}, "structure_from_the_learned_potentials": {"cell_angstrom": [10.5, 10.5, 28.0], "elements": "Si O O O O Si O Si O O O O O O O O Si O O O O Si Si O Si Si Si Si O O O O O O O O O Si O O O Si Si O O O Si O Si Si Si Si O O Si O O O O O O O Si Si O O Si Si O Si O O Hf O O O Hf O O Hf O Hf Hf Hf O O O Hf Hf Hf O O O O O O O O O O O Hf O Hf Hf O O O Hf Hf O Hf O Hf O O O O O Hf Hf O O O O O Hf O O O O Hf Hf O Hf O O O O O O O Hf Hf Dy O O La O O O Dy O La", "tags": "1111100110011010000000000111011101111111110010011001101101101011000000012121111111212112121212121221222211211111112122222122211122122111222212221111111111", "positions_angstrom": [[2.408, 9.443, 10.884], [5.343, 5.888, 15.264], [7.61, 10.078, 12.299], [1.824, 7.984, 10.572], [9.658, 8.603, 12.664], [8.188, 0.898, 6.78], [1.486, 5.811, 5.132], [2.468, 10.164, 14.05], [10.097, 6.212, 10.662], [5.612, 6.841, 7.128], [10.018, 4.666, 8.391], [9.967, 3.452, 11.35], [9.46, 2.646, 14.49], [2.063, 1.444, 7.752], [8.95, 9.21, 10.18], [3.98, 1.221, 5.803], [5.26, 0.381, 6.374], [0.76, 6.857, 7.447], [5.217, 0.581, 7.974], [10.128, 4.132, 5.884], [8.543, 2.496, 7.107], [6.962, 6.324, 7.927], [1.515, 7.2, 6.041], [6.756, 0.891, 5.968], [4.861, 9.972, 9.082], [1.22, 6.507, 10.917], [0.082, 2.004, 11.014], [5.283, 3.361, 12.55], [9.312, 0.175, 5.806], [3.942, 10.029, 10.454], [7.857, 4.665, 10.672], [1.533, 6.058, 12.4], [3.102, 7.544, 6.254], [2.373, 9.715, 12.465], [3.976, 2.494, 12.154], [4.176, 7.441, 12.497], [6.294, 9.479, 9.736], [9.997, 2.541, 15.989], [1.511, 10.394, 9.967], [10.478, 1.726, 9.402], [6.211, 5.819, 9.296], [5.309, 4.311, 15.61], [1.259, 4.335, 5.845], [4.125, 8.691, 8.389], [1.759, 5.608, 9.652], [7.865, 5.227, 7.061], [2.407, 1.551, 6.121], [6.961, 6.932, 11.713], [9.302, 4.934, 11.304], [0.943, 5.465, 8.268], [9.067, 4.085, 7.14], [7.776, 9.16, 9.075], [5.556, 8.665, 16.858], [0.387, 9.993, 7.671], [9.061, 9.751, 11.697], [9.0, 2.736, 19.102], [1.448, 0.438, 5.425], [6.63, 2.584, 12.342], [4.921, 3.728, 14.129], [7.754, 7.709, 8.36], [9.755, 0.78, 11.79], [8.077, 10.421, 8.126], [6.54, 5.594, 10.875], [2.501, 2.479, 12.883], [0.643, 8.482, 5.488], [5.111, 9.277, 6.049], [0.287, 9.986, 6.048], [4.492, 8.036, 6.932], [2.027, 2.975, 5.388], [0.948, 0.635, 8.672], [1.867, 4.512, 7.348], [9.082, 5.412, 12.838], [8.633, 9.742, 21.33], [8.129, 8.081, 17.247], [4.752, 9.735, 22.816], [3.67, 2.788, 19.171], [10.163, 0.611, 18.633], [6.754, 8.183, 14.332], [1.555, 2.059, 11.622], [1.368, 7.972, 16.491], [3.016, 7.997, 17.391], [4.555, 7.897, 18.544], [0.799, 0.98, 22.427], [8.251, 7.293, 13.301], [7.518, 0.993, 21.047], [8.786, 6.11, 19.268], [8.558, 6.487, 15.083], [6.05, 0.988, 22.44], [6.849, 7.161, 16.119], [3.39, 6.226, 21.336], [4.161, 9.814, 19.172], [1.944, 9.728, 22.854], [6.19, 3.044, 18.883], [4.753, 6.229, 22.818], [3.641, 6.164, 19.259], [1.945, 6.225, 22.855], [1.465, 9.435, 15.049], [7.198, 6.241, 22.868], [1.948, 2.726, 22.854], [3.988, 1.196, 16.977], [4.803, 4.485, 20.852], [0.801, 7.978, 22.431], [4.799, 0.983, 20.855], [0.8, 4.478, 22.43], [2.427, 2.694, 17.428], [6.545, 0.718, 14.802], [4.756, 2.737, 22.809], [1.809, 6.511, 15.146], [7.575, 2.546, 17.572], [9.435, 7.946, 18.609], [6.671, 3.654, 16.165], [4.935, 1.171, 18.813], [4.157, 4.061, 16.791], [10.108, 4.685, 18.6], [10.046, 0.992, 20.843], [1.435, 1.308, 18.351], [10.05, 7.986, 20.847], [4.803, 7.977, 20.858], [10.003, 9.741, 22.801], [6.049, 4.488, 22.442], [8.636, 6.241, 21.336], [5.885, 6.243, 17.96], [7.521, 7.989, 21.05], [7.199, 2.739, 22.862], [7.195, 9.739, 22.86], [8.76, 9.796, 19.296], [4.874, 4.666, 18.718], [6.532, 0.809, 17.613], [2.272, 0.978, 21.039], [10.004, 6.236, 22.809], [9.36, 3.856, 16.815], [8.634, 2.742, 21.332], [3.389, 9.729, 21.337], [2.367, 1.283, 13.983], [5.277, 10.443, 15.981], [0.318, 9.297, 17.831], [10.047, 4.49, 20.846], [2.276, 7.976, 21.046], [7.52, 4.495, 21.052], [2.272, 4.477, 21.041], [0.182, 6.59, 17.59], [10.006, 2.738, 22.803], [6.052, 7.985, 22.445], [3.388, 2.729, 21.332], [7.95, 1.46, 13.447], [1.071, 2.776, 15.935], [4.018, 9.847, 14.495], [0.228, 5.024, 14.477], [1.434, 4.165, 18.303], [2.185, 3.879, 13.581], [5.357, 4.789, 11.71], [3.405, 5.942, 13.653], [9.32, 1.311, 16.844], [5.384, 9.139, 12.524]]}, "structure_after_r2SCAN": {"cell_angstrom": [10.5, 10.5, 28.0], "elements": "Si O O O O Si O Si O O O O O O O O Si O O O O Si Si O Si Si Si Si O O O O O O O O O Si O O O Si Si O O O Si O Si Si Si Si O O Si O O O O O O O Si Si O O Si Si O Si O O Hf O O O Hf O O Hf O Hf Hf Hf O O O Hf Hf Hf O O O O O O O O O O O Hf O Hf Hf O O O Hf Hf O Hf O Hf O O O O O Hf Hf O O O O O Hf O O O O Hf Hf O Hf O O O O O O O Hf Hf Dy O O La O O O Dy O La", "tags": "1111100110011010000000000111011101111111110010011001101101101011000000012121111111212112121212121221222211211111112122222122211122122111222212221111111111", "positions_angstrom": [[2.466, 9.489, 10.895], [5.784, 5.996, 15.161], [7.76, 10.3, 12.228], [1.883, 8.037, 10.546], [9.791, 8.708, 12.59], [8.188, 0.898, 6.78], [1.486, 5.811, 5.132], [2.7, 10.316, 14.006], [10.162, 6.262, 10.702], [5.612, 6.841, 7.128], [10.018, 4.666, 8.391], [10.025, 3.474, 11.338], [9.875, 2.753, 14.46], [2.063, 1.444, 7.752], [8.995, 9.257, 10.152], [3.98, 1.221, 5.803], [5.26, 0.381, 6.374], [0.76, 6.857, 7.447], [5.217, 0.581, 7.974], [10.128, 4.132, 5.884], [8.543, 2.496, 7.107], [6.962, 6.324, 7.927], [1.515, 7.2, 6.041], [6.756, 0.891, 5.968], [4.861, 9.972, 9.082], [1.29, 6.564, 10.912], [0.236, 2.078, 10.969], [5.474, 3.434, 12.574], [9.312, 0.175, 5.806], [3.971, 10.091, 10.438], [7.948, 4.746, 10.641], [1.648, 6.182, 12.405], [3.102, 7.544, 6.254], [2.488, 9.775, 12.466], [4.188, 2.55, 12.14], [4.322, 7.552, 12.378], [6.304, 9.469, 9.727], [10.462, 2.672, 15.942], [1.536, 10.426, 9.976], [10.523, 1.773, 9.373], [6.221, 5.834, 9.303], [5.707, 4.438, 15.56], [1.259, 4.335, 5.845], [4.125, 8.691, 8.389], [1.777, 5.639, 9.641], [7.865, 5.227, 7.061], [2.407, 1.551, 6.121], [7.104, 7.019, 11.655], [9.377, 4.961, 11.323], [0.943, 5.465, 8.268], [9.067, 4.085, 7.14], [7.796, 9.162, 9.078], [5.952, 8.864, 16.777], [0.387, 9.993, 7.671], [9.181, 9.861, 11.644], [9.506, 2.922, 19.054], [1.448, 0.438, 5.425], [6.854, 2.732, 12.334], [5.145, 3.79, 14.157], [7.754, 7.709, 8.36], [9.979, 0.834, 11.764], [8.077, 10.421, 8.126], [6.632, 5.672, 10.868], [2.674, 2.6, 12.786], [0.643, 8.482, 5.488], [5.111, 9.277, 6.049], [0.287, 9.986, 6.048], [4.492, 8.036, 6.932], [2.027, 2.975, 5.388], [0.948, 0.635, 8.672], [1.867, 4.512, 7.348], [9.172, 5.406, 12.863], [9.203, 9.943, 21.304], [8.521, 8.237, 17.219], [5.322, 9.936, 22.79], [4.178, 3.001, 19.143], [10.672, 0.788, 18.605], [7.008, 8.298, 14.231], [1.739, 2.228, 11.491], [1.805, 8.101, 16.477], [3.467, 8.161, 17.362], [5.015, 8.1, 18.5], [1.368, 1.182, 22.401], [8.445, 7.358, 13.221], [8.088, 1.194, 21.021], [9.302, 6.296, 19.246], [8.907, 6.687, 15.025], [6.62, 1.189, 22.414], [7.211, 7.348, 16.079], [3.96, 6.428, 21.31], [4.645, 10.009, 19.137], [2.513, 9.93, 22.828], [6.702, 3.237, 18.828], [5.322, 6.431, 22.792], [4.173, 6.362, 19.236], [2.514, 6.427, 22.829], [1.774, 9.569, 15.056], [7.767, 6.443, 22.842], [2.517, 2.928, 22.828], [4.423, 1.404, 16.949], [5.372, 4.687, 20.827], [1.37, 8.18, 22.405], [5.368, 1.184, 20.829], [1.369, 4.68, 22.404], [2.885, 2.898, 17.418], [6.92, 0.874, 14.76], [5.325, 2.939, 22.784], [2.194, 6.637, 15.097], [8.037, 2.701, 17.502], [9.864, 8.139, 18.547], [7.087, 3.757, 16.067], [5.415, 1.365, 18.77], [4.606, 4.25, 16.79], [10.575, 4.844, 18.571], [10.615, 1.194, 20.817], [1.943, 1.492, 18.354], [10.62, 8.188, 20.822], [5.372, 8.179, 20.832], [10.572, 9.943, 22.775], [6.619, 4.69, 22.416], [9.205, 6.443, 21.31], [6.348, 6.423, 17.865], [8.09, 8.191, 21.024], [7.768, 2.941, 22.836], [7.765, 9.941, 22.834], [9.258, 9.993, 19.263], [5.372, 4.85, 18.695], [6.963, 0.988, 17.538], [2.841, 1.18, 21.013], [10.574, 6.438, 22.783], [9.817, 4.014, 16.746], [9.203, 2.944, 21.306], [3.958, 9.93, 21.311], [2.469, 1.409, 13.87], [5.621, 10.636, 15.909], [0.795, 9.453, 17.805], [10.617, 4.691, 20.821], [2.846, 8.178, 21.02], [8.09, 4.696, 21.026], [2.842, 4.679, 21.015], [0.588, 6.747, 17.488], [10.576, 2.939, 22.777], [6.621, 8.187, 22.419], [3.958, 2.931, 21.306], [8.269, 1.666, 13.392], [1.53, 2.946, 15.923], [4.289, 10.115, 14.41], [0.45, 5.239, 14.508], [1.912, 4.384, 18.285], [2.399, 4.013, 13.461], [5.478, 4.888, 11.763], [3.64, 6.0, 13.55], [9.805, 1.458, 16.826], [5.572, 9.225, 12.453]]}, "notes_on_the_results": {"known_limit": "Where our DFT code holds a lanthanide's 4f shell in the core, it uses pslibrary's PAW files with an added f projector. That projector was set by agreement with VASP, so a repeat in VASP isn't wholly independent. "}, "run_times": ["melt and quench of 2 cells with the learned potential PET-MAD, 64 runs (154 atoms): 1,974 to 5,751 s each on 4 vCPUs (AMD EPYC, Intel Xeon).", "r²SCAN relaxation in our DFT code, 128 runs (154 atoms): 101 to 719 s each on 16 vCPUs (AMD EPYC, Intel Xeon).", "HSE06 single point in our DFT code, 4 runs (154 atoms): 476 to 935 s each on 16 vCPUs (AMD EPYC, Intel Xeon)."]}